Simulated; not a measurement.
{"formula": "Ba2NdIrO6", "space_group": "Fm-3m", "property": "magnetic moments under pressure", "method": {"name": "r²SCAN, from cells of slightly less and more volume with the shape and atoms relaxed, at 0 K", "program": "our DFT code", "known_error": "In our tests of r²SCAN on three strongly magnetic metals, the net moment's fall with pressure was within 12% of the measured one in two of them, but three times too small in YFe₂, and in 29 crystals whose d ln m/d ln V was 1 or more, another meta-GGA found no magnetic order in half, and typically differed by a factor of two in the rest; none of those tests used our PAW files with 4f in the core."}, "notes": ["The values leave out spin–orbit coupling.", "The remaining notes are on the crystal's structure and ground state.", "Nd is calculated as trivalent, with its 4f electrons held in the core, so their moment and levels are left out. Its PAW file is pslibrary's, regenerated with an added f projector that was set by agreement with VASP.", "Without a U, r²SCAN can turn an insulating oxide or halide with moments into a metal.", "The ground state's values with spin–orbit coupling are our DFT code's without it, plus the changes that VASP finds in r²SCAN, since our DFT code can't add it with our PAW files that hold 4f electrons in the core.", "The magnetic orders were compared without spin–orbit coupling, which is strong on Ir, and can change which is lowest.", "r²SCAN can give a metal moments that are too large, or that the real one lacks, and can choose the wrong order."], "caution": "The crystal's structure or ground state is in some doubt; see the notes after the results.", "values": {"log_moment_slope_with_log_volume": 0.08, "hydrostatic_bulk_modulus_GPa": 145}, "structure": {"cell": {"a": 8.52}, "sites": [["Ba", "8c", 0.25, 0.25, 0.25], ["Nd", "4a", 0, 0, 0], ["Ir", "4b", 0.5, 0.5, 0.5], ["O", "24e", 0.2701, 0, 0]], "relaxed_in": "r²SCAN", "starting_structure": "a calculated one from the Materials Project"}, "ground_state": {"method": "r²SCAN", "program": "our DFT code", "energy_above_hull_meV_per_atom": 0, "magnetic_order_without_4f_moments": "ferromagnetic"}, "notes_on_the_results": {"notes": ["With 2% less and more volume (steps of 0.02 in ln V), and the shape and atoms relaxed, in the same magnetic order, the pressure changes by +3.04 and −2.77 GPa, which is a bulk modulus of 145 GPa.", "The integral of the spin density's size, which is 0.21 μB per atom, changes by −0.16% when squeezed and by +0.16% when stretched, so d ln m/d ln V is 0.08. The net moment doesn't change.", "The remaining notes are on the crystal's structure and ground state.", "The Ir ions lie on a symmetry axis and, by a rough count from the net moment, may have their d level partly filled. Uniform strains that split it led to no clearly lower state, but no run started from a Jahn–Teller distortion that alternates from ion to ion. So r²SCAN could have missed a gap that needs such a distortion, or an order of the orbitals or charges.", "By the formula's charges, its Ir has four 5d electrons, and in an octahedron spin–orbit coupling usually leaves such an ion with no moment (J = 0). So the real crystal may well have no moments on Ir, and no order of them. In our tests K₂OsBr₆ and Ba₂YIrO₆ kept their moments even with the coupling, though both are really non-magnetic (Warzanowski et al., doi:10.1103/PhysRevB.108.125120, 2023; and Hammerath et al., arXiv:1707.06027, 2017)."]}, "run_times": {"this_property": ["Our DFT code, r²SCAN relaxation in a fixed cell, 3 runs (10 atoms, 8×8×8 k-mesh, spin-polarised): from 10 s (1 step) to 12 s (3 steps) on 16 vCPUs (AMD EPYC), summing to 33 s."]}}